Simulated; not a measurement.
{"series": "Ir(CH2CHCH2)(CH2CCH2)* → Ir(CH2CHCH2)* + CH2CCH2* on IrSi(011)", "what_changes": "the layer that covers the face", "about": "These values are gathered from the members' own records, and the series may have further members that aren't given here. A pair of members is compared in the methods that have both. The methods disagree on it if two put it in opposite orders, each by more than any stated margin, and it's otherwise too close to tell if one is within that margin. Signs are counted likewise. A percentage is null where the mean size is within the margin. Agreement between methods doesn't show that they're right.", "quantities": [{"quantity": "the top above the reactants, in eV", "methods_and_checks": ["Plane-wave PAW DFT. rev-vdW-DF2 made the structures and vibrations, from starts that learned potentials proposed, and r²SCAN+rVV10, optB88-vdW and RPBE are single points on those structures. optB88-vdW is close kin to rev-vdW-DF2, so their agreement shows little. RPBE has no dispersion, so it binds large fragments too weakly, to the slab and to each other. A star marks what is adsorbed. Energies are electronic, with no zero-point energy unless they say so. PET-MAD ran with D3 dispersion. A covered cell keeps its whole layer, and no barrier to getting through that is counted. Against 15 barriers of small molecules on Ru, Rh, Ir and NiAl, derived from measurements (three are those of functionals that match molecular beams, one of them RPBE), the mean absolute error was 0.41 eV (46% of the mean size) in rev-vdW-DF2, 0.50 (55%) in r²SCAN+rVV10, 0.35 (39%) in optB88-vdW and 0.16 (18%) in RPBE. On average rev-vdW-DF2 put the 7 from the gas 0.56 eV (77%) too low, the 5 splittings on the surface 0.29 eV (31%) too low and the 3 recombinations 0.28 eV (22%) too high. In rev-vdW-DF2, 29 differences between them of over 0.2 eV (0.87 on average) were 58% off, and 86% had the right sign. So rev-vdW-DF2 missed our pass mark (0.2 eV and 25%, with differences under 50% off and 85% right in sign). RPBE met it. Trends between faces are barely tested. No measured case had a halogen, a precursor or a large ligand, or was on Mo or a silicide. That check is of clean faces. Among spectators only two values were checked, water's binding among O on Ru and CO's barrier to burning among O on Rh (with 0.44 of a layer, against the measured 0.5), and the mean absolute error was 0.18 eV (20% of the mean size) in rev-vdW-DF2, 0.33 (37%) in r²SCAN+rVV10, 0.18 (21%) in optB88-vdW and 0.27 (30%) in RPBE. These are too few for a pass."], "members": [{"member": "none", "rev-vdW-DF2": 0.86, "r²SCAN+rVV10": 0.86, "optB88-vdW": 0.81, "RPBE": 0.77}, {"member": "Si*, 24 in the cell, or 15.3 a nm²", "note": "The saddle's mode hardly changes the reacting Ir–C distance, so it's mainly another motion, such as a turn, a slide or an approach to the slab. Its own record lists doubts.", "rev-vdW-DF2": 1.04, "r²SCAN+rVV10": 1.31, "optB88-vdW": 1.06, "RPBE": 0.77}], "agreement": {"margin": 0.05, "all methods but RPBE": {"on_each_member's_sign": {"agree": 2, "disagree": 0}, "on_each_pair's_order": {"agree": 1, "disagree": 0}}, "all methods": {"on_each_member's_sign": {"agree": 2, "disagree": 0}, "on_each_pair's_order": {"agree": 0, "disagree": 0, "too_close_to_tell": 1}}, "r²SCAN+rVV10 against rev-vdW-DF2": {"on_each_member's_sign": {"agree": 2, "disagree": 0}, "on_each_pair's_order": {"agree": 1, "disagree": 0}, "mean_difference": 0.135, "mean_absolute_difference_as_percent_of_the_mean_size": 14.2, "mean_absolute_difference_in_changes_between_members_as_percent_of_their_mean_size": 150.0}, "optB88-vdW against rev-vdW-DF2": {"on_each_member's_sign": {"agree": 2, "disagree": 0}, "on_each_pair's_order": {"agree": 1, "disagree": 0}, "mean_difference": -0.015, "mean_absolute_difference_as_percent_of_the_mean_size": 3.7, "mean_absolute_difference_in_changes_between_members_as_percent_of_their_mean_size": 38.9}, "RPBE against rev-vdW-DF2": {"on_each_member's_sign": {"agree": 2, "disagree": 0}, "on_each_pair's_order": {"agree": 0, "disagree": 0, "too_close_to_tell": 1}, "mean_difference": -0.18, "mean_absolute_difference_as_percent_of_the_mean_size": 18.9, "mean_absolute_difference_in_changes_between_members_as_percent_of_their_mean_size": 100.0}}}]}